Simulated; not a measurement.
{"formula": "Co2Si", "space_group": "Pnma", "property": "plasma frequency and Fermi velocity", "method": {"name": "r²SCAN", "program": "The DFT code and BoltzTraP2 26.3.1", "known_error": "In our tests on 28 metals, its plasma frequencies missed the measured ones by 13% in the median and were mostly too high, most of all in the magnets Fe and FeSn, at 1.7 and 2.6 times the measured."}, "notes": ["BoltzTraP2 interpolated the bands from 1820 irreducible k-points. The sums over the Fermi surface are at 300 K, without spin–orbit coupling. The plasma frequency is Drude's, unscreened. All electrons are taken to have one mean free path λ, which isn't calculated. Correlations that make electrons heavier are left out.", "These are the figures of the magnetic order that is given, and can change much with that order.", "The remaining notes are on the crystal's structure and ground state.", "r²SCAN puts the magnetic metals Cr, Fe and Co too low in energy beside many of their compounds, so one that has been made can seem unstable, most of all where that element is among its competing phases.", "r²SCAN can give a metal moments that are too large, or that the real one lacks, and can choose the wrong order."], "caution": "The crystal's structure or ground state is in some doubt; see the notes after the results.", "structure": {"cell": {"a": 4.853, "b": 3.705, "c": 6.966}, "sites": [["Co", "4c", 0.0353, 0.25, 0.2211], ["Co", "4c", 0.1727, 0.25, 0.5633], ["Si", "4c", 0.2009, 0.25, 0.8961]], "relaxed_in": "r²SCAN", "starting_structure": "a measured one from the Crystallography Open Database"}, "values": {"plasma_frequency_eV": 2.98, "rms_fermi_velocity_1e5_m_per_s": 2.78, "resistivity_times_mean_free_path_1e-16_ohm_m2": 17.2, "lowest_plasma_frequency_eV": 2.56, "highest_plasma_frequency_eV": 3.58, "resistivity_times_mean_free_path_along_best_axis_1e-16_ohm_m2": 11.9, "resistivity_times_mean_free_path_along_worst_axis_1e-16_ohm_m2": 24.0, "spin_polarisation_of_current_percent": 28}, "ground_state": {"method": "r²SCAN", "program": "dft", "energy_above_hull_meV_per_atom": 4, "magnetic_order": "ferromagnetic"}, "notes_on_the_results": {"notes": ["The plasma frequency is 3.58 eV along b, 2.67 along a and 2.56 along c, with a root mean square of 2.98.", "The resistivity times λ is 11.9 × 10⁻¹⁶ Ω m² along b, 20.6 along a and 24.0 along c, with a harmonic mean of 17.2.", "The mean plasma frequency is 2.38 eV for the majority spin and 1.78 eV for the minority spin, which add in squares. In these sums the two spins have 0.16 and 0.29 states per eV and atom, with root-mean-square velocities of 3.71 and 2.08 × 10⁵ m/s. With one relaxation time, the current's spin polarisation is 28%, in favour of the majority spin.", "The remaining notes are on the crystal's structure and ground state.", "Learned potentials relaxed some other structures of this formula and put them higher, and DFT didn't calculate them, so one may still be lower."]}, "run_times": {"this_property": ["r²SCAN single point with band energies, 11 runs (12 atoms, 700 k-points, spin-polarised): from 35 s (bands at 108 k-points) to 1.9 min (bands at 356 k-points) on 16 vCPUs, summing to 11 min.", "BoltzTraP2, band interpolation and Boltzmann transport, 4 runs (12 atoms, 16 bands): from 6 s (108 irreducible k-points) to 23 s (1,820 irreducible k-points) on 4 vCPUs (AMD EPYC), summing to 45 s.", "Together these used 3.1 vCPU-hours."]}}